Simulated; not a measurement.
{"series": "A molecule breaks one of a surface atom's bonds (the etchant: H₂O; the proton's relay: none; the surface: Ge(100)-(2×1), with one H on each dimer atom; the site: 1; the atom's end groups at first: F; the kind of bond: one to the solid; the earlier steps' gas: HF)", "what_changes": "the number of earlier steps on that atom, and where an atom has unlike bonds the one that breaks", "about": "These values are gathered from the members' own records, and the series may have further members that aren't given here. A pair of members is compared in the methods that have both. The methods disagree on it if two put it in opposite orders, each by more than any stated margin, and it's otherwise too close to tell if one is within that margin. Signs are counted likewise. A percentage is null where the mean size is within the margin. Agreement between methods doesn't show that they're right.", "quantities": [{"quantity": "the barrier from the lowest earlier minimum on the surface to the saddle, in eV", "methods_and_checks": ["Plane-wave PAW DFT on slabs in VASP 6.6.1, with no zero-point terms. A learned potential proposed the structures, r²SCAN+rVV10 converged them, and any other method is a single point on those. Where 17 saddles from the same search were set against experiments, mostly for small molecules on silicon and metals, r²SCAN+rVV10's energy from the gas was off by 0.38 eV on average (70% of their mean size), and too low in 16. Against seven measured activation energies of eliminations from silanes, halodisilanes and germanes in the gas, r²SCAN+rVV10 with zero-point terms was off by 0.18 eV on average (8%), and missed our mark on the changes between like reactions (0.28 eV off, or about 100% of their mean size). On those molecules ωB97M-V (7%) and CCSD(T) (5%) met our marks. The highest step of one atom's removal didn't predict the measured activation energies of eight whole etches of Si and SiO₂, and missed our mark. Three of those, all by halogens or their atoms, had a stage for which no path to a stable product was found, and the other five were off by 0.8 eV on average (about 80%). These checks, and any counts of repeated searches, are from calculations in our DFT code, another code. The quickest 26 of 28 steps that were searched afresh in both codes had the same sort of outcome, though in one a search found only a part of the path. Their r²SCAN+rVV10 barriers and other energies differed by a mean 0.018 eV (under 2%), and by at most 0.05 eV but for two reaction energies (0.13 and 0.28 eV), whose searches probably found different products. The other 2 weren't compared. RPBE has no dispersion term, so can put a state that dispersion binds, as it does a large adsorbed molecule, far too high. The methods' agreement is therefore also counted without it. A value “on a cluster” is a hybrid's on the slab, corrected to the named method on a cluster that is cut from it, and so isn't independent of that hybrid's."], "members": [{"member": "0, (*Ge)₂(*GeH)GeF, bond to *Ge (a back bond)", "r²SCAN+rVV10": 1.61, "HSE06-D3(BJ)": 1.76, "rev-vdW-DF2": 1.58, "RPBE": 1.7, "ωB97M-V on a cluster": 1.81}, {"member": "0, (*Ge)₂(*GeH)GeF, bond to *GeH (a dimer bond)", "r²SCAN+rVV10": 1.12, "HSE06-D3(BJ)": 1.19, "rev-vdW-DF2": 1.03, "RPBE": 1.15, "ωB97M-V on a cluster": 1.22}, {"member": "1, (*Ge)₂GeF₂, bond to *Ge (a back bond)", "r²SCAN+rVV10": 1.59, "HSE06-D3(BJ)": 1.69, "rev-vdW-DF2": 1.52, "RPBE": 1.5, "ωB97M-V on a cluster": 1.77}, {"member": "2, (*Ge)GeF₃, bond to *Ge (a back bond)", "note": "Earlier steps left its group in a pit, and the value includes the relief of any strain there.", "r²SCAN+rVV10": 2.14, "HSE06-D3(BJ)": 2.33, "rev-vdW-DF2": 2.13, "RPBE": 2.35, "ωB97M-V on a cluster": 2.47}], "agreement": {"margin": 0.03, "all methods but RPBE and ωB97M-V on a cluster": {"on_each_member's_sign": {"agree": 4, "disagree": 0}, "on_each_pair's_order": {"agree": 5, "disagree": 0, "too_close_to_tell": 1}}, "all methods": {"on_each_member's_sign": {"agree": 4, "disagree": 0}, "on_each_pair's_order": {"agree": 5, "disagree": 0, "too_close_to_tell": 1}}, "HSE06-D3(BJ) against r²SCAN+rVV10": {"on_each_member's_sign": {"agree": 4, "disagree": 0}, "on_each_pair's_order": {"agree": 5, "disagree": 0, "too_close_to_tell": 1}, "mean_difference": 0.127, "mean_absolute_difference_as_percent_of_the_mean_size": 7.9, "mean_absolute_difference_in_changes_between_members_as_percent_of_their_mean_size": 13.3}, "rev-vdW-DF2 against r²SCAN+rVV10": {"on_each_member's_sign": {"agree": 4, "disagree": 0}, "on_each_pair's_order": {"agree": 5, "disagree": 0, "too_close_to_tell": 1}, "mean_difference": -0.05, "mean_absolute_difference_as_percent_of_the_mean_size": 3.1, "mean_absolute_difference_in_changes_between_members_as_percent_of_their_mean_size": 9.1}, "RPBE against r²SCAN+rVV10": {"on_each_member's_sign": {"agree": 4, "disagree": 0}, "on_each_pair's_order": {"agree": 5, "disagree": 0, "too_close_to_tell": 1}, "mean_difference": 0.06, "mean_absolute_difference_as_percent_of_the_mean_size": 6.5, "mean_absolute_difference_in_changes_between_members_as_percent_of_their_mean_size": 31.2}, "ωB97M-V on a cluster against r²SCAN+rVV10": {"on_each_member's_sign": {"agree": 4, "disagree": 0}, "on_each_pair's_order": {"agree": 5, "disagree": 0, "too_close_to_tell": 1}, "mean_difference": 0.202, "mean_absolute_difference_as_percent_of_the_mean_size": 12.5, "mean_absolute_difference_in_changes_between_members_as_percent_of_their_mean_size": 23.1}}}, {"quantity": "the largest rise on the whole way from the reactants to the products, any desorption included, in eV", "methods_and_checks": ["Plane-wave PAW DFT on slabs in VASP 6.6.1, with no zero-point terms. A learned potential proposed the structures, r²SCAN+rVV10 converged them, and any other method is a single point on those. Where 17 saddles from the same search were set against experiments, mostly for small molecules on silicon and metals, r²SCAN+rVV10's energy from the gas was off by 0.38 eV on average (70% of their mean size), and too low in 16. Against seven measured activation energies of eliminations from silanes, halodisilanes and germanes in the gas, r²SCAN+rVV10 with zero-point terms was off by 0.18 eV on average (8%), and missed our mark on the changes between like reactions (0.28 eV off, or about 100% of their mean size). On those molecules ωB97M-V (7%) and CCSD(T) (5%) met our marks. The highest step of one atom's removal didn't predict the measured activation energies of eight whole etches of Si and SiO₂, and missed our mark. Three of those, all by halogens or their atoms, had a stage for which no path to a stable product was found, and the other five were off by 0.8 eV on average (about 80%). These checks, and any counts of repeated searches, are from calculations in our DFT code, another code. The quickest 26 of 28 steps that were searched afresh in both codes had the same sort of outcome, though in one a search found only a part of the path. Their r²SCAN+rVV10 barriers and other energies differed by a mean 0.018 eV (under 2%), and by at most 0.05 eV but for two reaction energies (0.13 and 0.28 eV), whose searches probably found different products. The other 2 weren't compared. RPBE has no dispersion term, so can put a state that dispersion binds, as it does a large adsorbed molecule, far too high. The methods' agreement is therefore also counted without it. A value “on a cluster” is a hybrid's on the slab, corrected to the named method on a cluster that is cut from it, and so isn't independent of that hybrid's."], "members": [{"member": "0, (*Ge)₂(*GeH)GeF, bond to *Ge (a back bond)", "r²SCAN+rVV10": 1.61, "HSE06-D3(BJ)": 1.76, "rev-vdW-DF2": 1.58, "RPBE": 1.7, "ωB97M-V on a cluster": 1.81}, {"member": "0, (*Ge)₂(*GeH)GeF, bond to *GeH (a dimer bond)", "r²SCAN+rVV10": 1.12, "HSE06-D3(BJ)": 1.19, "rev-vdW-DF2": 1.03, "RPBE": 1.15, "ωB97M-V on a cluster": 1.22}, {"member": "1, (*Ge)₂GeF₂, bond to *Ge (a back bond)", "r²SCAN+rVV10": 1.59, "HSE06-D3(BJ)": 1.69, "rev-vdW-DF2": 1.52, "RPBE": 1.54, "ωB97M-V on a cluster": 1.77}, {"member": "2, (*Ge)GeF₃, bond to *Ge (a back bond)", "note": "Earlier steps left its group in a pit, and the value includes the relief of any strain there.", "r²SCAN+rVV10": 2.14, "HSE06-D3(BJ)": 2.33, "rev-vdW-DF2": 2.13, "RPBE": 2.35, "ωB97M-V on a cluster": 2.47}], "agreement": {"margin": 0.03, "all methods but RPBE and ωB97M-V on a cluster": {"on_each_member's_sign": {"agree": 4, "disagree": 0}, "on_each_pair's_order": {"agree": 5, "disagree": 0, "too_close_to_tell": 1}}, "all methods": {"on_each_member's_sign": {"agree": 4, "disagree": 0}, "on_each_pair's_order": {"agree": 5, "disagree": 0, "too_close_to_tell": 1}}, "HSE06-D3(BJ) against r²SCAN+rVV10": {"on_each_member's_sign": {"agree": 4, "disagree": 0}, "on_each_pair's_order": {"agree": 5, "disagree": 0, "too_close_to_tell": 1}, "mean_difference": 0.127, "mean_absolute_difference_as_percent_of_the_mean_size": 7.9, "mean_absolute_difference_in_changes_between_members_as_percent_of_their_mean_size": 13.3}, "rev-vdW-DF2 against r²SCAN+rVV10": {"on_each_member's_sign": {"agree": 4, "disagree": 0}, "on_each_pair's_order": {"agree": 5, "disagree": 0, "too_close_to_tell": 1}, "mean_difference": -0.05, "mean_absolute_difference_as_percent_of_the_mean_size": 3.1, "mean_absolute_difference_in_changes_between_members_as_percent_of_their_mean_size": 9.1}, "RPBE against r²SCAN+rVV10": {"on_each_member's_sign": {"agree": 4, "disagree": 0}, "on_each_pair's_order": {"agree": 5, "disagree": 0, "too_close_to_tell": 1}, "mean_difference": 0.07, "mean_absolute_difference_as_percent_of_the_mean_size": 5.9, "mean_absolute_difference_in_changes_between_members_as_percent_of_their_mean_size": 27.3}, "ωB97M-V on a cluster against r²SCAN+rVV10": {"on_each_member's_sign": {"agree": 4, "disagree": 0}, "on_each_pair's_order": {"agree": 5, "disagree": 0, "too_close_to_tell": 1}, "mean_difference": 0.202, "mean_absolute_difference_as_percent_of_the_mean_size": 12.5, "mean_absolute_difference_in_changes_between_members_as_percent_of_their_mean_size": 23.1}}}, {"quantity": "the saddle's energy from the gas, in eV", "methods_and_checks": ["Plane-wave PAW DFT on slabs in VASP 6.6.1, with no zero-point terms. A learned potential proposed the structures, r²SCAN+rVV10 converged them, and any other method is a single point on those. Where 17 saddles from the same search were set against experiments, mostly for small molecules on silicon and metals, r²SCAN+rVV10's energy from the gas was off by 0.38 eV on average (70% of their mean size), and too low in 16. Against seven measured activation energies of eliminations from silanes, halodisilanes and germanes in the gas, r²SCAN+rVV10 with zero-point terms was off by 0.18 eV on average (8%), and missed our mark on the changes between like reactions (0.28 eV off, or about 100% of their mean size). On those molecules ωB97M-V (7%) and CCSD(T) (5%) met our marks. The highest step of one atom's removal didn't predict the measured activation energies of eight whole etches of Si and SiO₂, and missed our mark. Three of those, all by halogens or their atoms, had a stage for which no path to a stable product was found, and the other five were off by 0.8 eV on average (about 80%). These checks, and any counts of repeated searches, are from calculations in our DFT code, another code. The quickest 26 of 28 steps that were searched afresh in both codes had the same sort of outcome, though in one a search found only a part of the path. Their r²SCAN+rVV10 barriers and other energies differed by a mean 0.018 eV (under 2%), and by at most 0.05 eV but for two reaction energies (0.13 and 0.28 eV), whose searches probably found different products. The other 2 weren't compared. RPBE has no dispersion term, so can put a state that dispersion binds, as it does a large adsorbed molecule, far too high. The methods' agreement is therefore also counted without it. A value “on a cluster” is a hybrid's on the slab, corrected to the named method on a cluster that is cut from it, and so isn't independent of that hybrid's."], "members": [{"member": "0, (*Ge)₂(*GeH)GeF, bond to *Ge (a back bond)", "r²SCAN+rVV10": 1.15, "HSE06-D3(BJ)": 1.35, "rev-vdW-DF2": 1.16, "RPBE": 1.64, "ωB97M-V on a cluster": 1.39}, {"member": "0, (*Ge)₂(*GeH)GeF, bond to *GeH (a dimer bond)", "r²SCAN+rVV10": 0.67, "HSE06-D3(BJ)": 0.78, "rev-vdW-DF2": 0.62, "RPBE": 1.11, "ωB97M-V on a cluster": 0.79}, {"member": "1, (*Ge)₂GeF₂, bond to *Ge (a back bond)", "r²SCAN+rVV10": 1.21, "HSE06-D3(BJ)": 1.37, "rev-vdW-DF2": 1.18, "RPBE": 1.54, "ωB97M-V on a cluster": 1.43}, {"member": "2, (*Ge)GeF₃, bond to *Ge (a back bond)", "note": "Earlier steps left its group in a pit, and the value includes the relief of any strain there.", "r²SCAN+rVV10": 1.77, "HSE06-D3(BJ)": 2.03, "rev-vdW-DF2": 1.82, "RPBE": 2.37, "ωB97M-V on a cluster": 2.16}], "agreement": {"margin": 0.03, "all methods but RPBE and ωB97M-V on a cluster": {"on_each_member's_sign": {"agree": 4, "disagree": 0}, "on_each_pair's_order": {"agree": 5, "disagree": 0, "too_close_to_tell": 1}}, "all methods": {"on_each_member's_sign": {"agree": 4, "disagree": 0}, "on_each_pair's_order": {"agree": 5, "disagree": 1}}, "HSE06-D3(BJ) against r²SCAN+rVV10": {"on_each_member's_sign": {"agree": 4, "disagree": 0}, "on_each_pair's_order": {"agree": 5, "disagree": 0, "too_close_to_tell": 1}, "mean_difference": 0.183, "mean_absolute_difference_as_percent_of_the_mean_size": 15.2, "mean_absolute_difference_in_changes_between_members_as_percent_of_their_mean_size": 14.6}, "rev-vdW-DF2 against r²SCAN+rVV10": {"on_each_member's_sign": {"agree": 4, "disagree": 0}, "on_each_pair's_order": {"agree": 5, "disagree": 0, "too_close_to_tell": 1}, "mean_difference": -0.005, "mean_absolute_difference_as_percent_of_the_mean_size": 2.9, "mean_absolute_difference_in_changes_between_members_as_percent_of_their_mean_size": 10.1}, "RPBE against r²SCAN+rVV10": {"on_each_member's_sign": {"agree": 4, "disagree": 0}, "on_each_pair's_order": {"agree": 5, "disagree": 1}, "mean_difference": 0.465, "mean_absolute_difference_as_percent_of_the_mean_size": 38.8, "mean_absolute_difference_in_changes_between_members_as_percent_of_their_mean_size": 25.6}, "ωB97M-V on a cluster against r²SCAN+rVV10": {"on_each_member's_sign": {"agree": 4, "disagree": 0}, "on_each_pair's_order": {"agree": 6, "disagree": 0}, "mean_difference": 0.243, "mean_absolute_difference_as_percent_of_the_mean_size": 20.2, "mean_absolute_difference_in_changes_between_members_as_percent_of_their_mean_size": 24.7}}}, {"quantity": "the adsorption energy, in eV", "methods_and_checks": ["Plane-wave PAW DFT on slabs in VASP 6.6.1, with no zero-point terms. A learned potential proposed the structures, r²SCAN+rVV10 converged them, and any other method is a single point on those. Where 17 saddles from the same search were set against experiments, mostly for small molecules on silicon and metals, r²SCAN+rVV10's energy from the gas was off by 0.38 eV on average (70% of their mean size), and too low in 16. Against seven measured activation energies of eliminations from silanes, halodisilanes and germanes in the gas, r²SCAN+rVV10 with zero-point terms was off by 0.18 eV on average (8%), and missed our mark on the changes between like reactions (0.28 eV off, or about 100% of their mean size). On those molecules ωB97M-V (7%) and CCSD(T) (5%) met our marks. The highest step of one atom's removal didn't predict the measured activation energies of eight whole etches of Si and SiO₂, and missed our mark. Three of those, all by halogens or their atoms, had a stage for which no path to a stable product was found, and the other five were off by 0.8 eV on average (about 80%). These checks, and any counts of repeated searches, are from calculations in our DFT code, another code. The quickest 26 of 28 steps that were searched afresh in both codes had the same sort of outcome, though in one a search found only a part of the path. Their r²SCAN+rVV10 barriers and other energies differed by a mean 0.018 eV (under 2%), and by at most 0.05 eV but for two reaction energies (0.13 and 0.28 eV), whose searches probably found different products. The other 2 weren't compared. RPBE has no dispersion term, so can put a state that dispersion binds, as it does a large adsorbed molecule, far too high. The methods' agreement is therefore also counted without it. A value “on a cluster” is a hybrid's on the slab, corrected to the named method on a cluster that is cut from it, and so isn't independent of that hybrid's."], "members": [{"member": "0, (*Ge)₂(*GeH)GeF, bond to *Ge (a back bond)", "r²SCAN+rVV10": -0.46, "HSE06-D3(BJ)": -0.41, "rev-vdW-DF2": -0.42, "RPBE": -0.06, "ωB97M-V on a cluster": -0.43}, {"member": "0, (*Ge)₂(*GeH)GeF, bond to *GeH (a dimer bond)", "r²SCAN+rVV10": -0.46, "HSE06-D3(BJ)": -0.41, "rev-vdW-DF2": -0.42, "RPBE": -0.04, "ωB97M-V on a cluster": -0.42}, {"member": "1, (*Ge)₂GeF₂, bond to *Ge (a back bond)", "r²SCAN+rVV10": -0.39, "HSE06-D3(BJ)": -0.32, "rev-vdW-DF2": -0.33, "RPBE": 0.05, "ωB97M-V on a cluster": -0.34}, {"member": "2, (*Ge)GeF₃, bond to *Ge (a back bond)", "note": "Earlier steps left its group in a pit, and the value includes the relief of any strain there.", "r²SCAN+rVV10": -0.37, "HSE06-D3(BJ)": -0.3, "rev-vdW-DF2": -0.32, "RPBE": 0.02, "ωB97M-V on a cluster": -0.31}], "agreement": {"margin": 0.03, "all methods but RPBE and ωB97M-V on a cluster": {"on_each_member's_sign": {"agree": 4, "disagree": 0}, "on_each_pair's_order": {"agree": 4, "disagree": 0, "too_close_to_tell": 2}}, "all methods": {"on_each_member's_sign": {"agree": 2, "disagree": 1, "too_close_to_tell": 1}, "on_each_pair's_order": {"agree": 4, "disagree": 0, "too_close_to_tell": 2}}, "HSE06-D3(BJ) against r²SCAN+rVV10": {"on_each_member's_sign": {"agree": 4, "disagree": 0}, "on_each_pair's_order": {"agree": 4, "disagree": 0, "too_close_to_tell": 2}, "mean_difference": 0.06, "mean_absolute_difference_as_percent_of_the_mean_size": 14.3, "mean_absolute_difference_in_changes_between_members_as_percent_of_their_mean_size": 23.5}, "rev-vdW-DF2 against r²SCAN+rVV10": {"on_each_member's_sign": {"agree": 4, "disagree": 0}, "on_each_pair's_order": {"agree": 4, "disagree": 0, "too_close_to_tell": 2}, "mean_difference": 0.0475, "mean_absolute_difference_as_percent_of_the_mean_size": 11.3, "mean_absolute_difference_in_changes_between_members_as_percent_of_their_mean_size": 20.6}, "RPBE against r²SCAN+rVV10": {"on_each_member's_sign": {"agree": 2, "disagree": 1, "too_close_to_tell": 1}, "on_each_pair's_order": {"agree": 4, "disagree": 0, "too_close_to_tell": 2}, "mean_difference": 0.413, "mean_absolute_difference_as_percent_of_the_mean_size": 98.2, "mean_absolute_difference_in_changes_between_members_as_percent_of_their_mean_size": 50.0}, "ωB97M-V on a cluster against r²SCAN+rVV10": {"on_each_member's_sign": {"agree": 4, "disagree": 0}, "on_each_pair's_order": {"agree": 4, "disagree": 0, "too_close_to_tell": 2}, "mean_difference": 0.045, "mean_absolute_difference_as_percent_of_the_mean_size": 10.7, "mean_absolute_difference_in_changes_between_members_as_percent_of_their_mean_size": 29.4}}}, {"quantity": "the reaction energy, in eV", "methods_and_checks": ["Plane-wave PAW DFT on slabs in VASP 6.6.1, with no zero-point terms. A learned potential proposed the structures, r²SCAN+rVV10 converged them, and any other method is a single point on those. Where 17 saddles from the same search were set against experiments, mostly for small molecules on silicon and metals, r²SCAN+rVV10's energy from the gas was off by 0.38 eV on average (70% of their mean size), and too low in 16. Against seven measured activation energies of eliminations from silanes, halodisilanes and germanes in the gas, r²SCAN+rVV10 with zero-point terms was off by 0.18 eV on average (8%), and missed our mark on the changes between like reactions (0.28 eV off, or about 100% of their mean size). On those molecules ωB97M-V (7%) and CCSD(T) (5%) met our marks. The highest step of one atom's removal didn't predict the measured activation energies of eight whole etches of Si and SiO₂, and missed our mark. Three of those, all by halogens or their atoms, had a stage for which no path to a stable product was found, and the other five were off by 0.8 eV on average (about 80%). These checks, and any counts of repeated searches, are from calculations in our DFT code, another code. The quickest 26 of 28 steps that were searched afresh in both codes had the same sort of outcome, though in one a search found only a part of the path. Their r²SCAN+rVV10 barriers and other energies differed by a mean 0.018 eV (under 2%), and by at most 0.05 eV but for two reaction energies (0.13 and 0.28 eV), whose searches probably found different products. The other 2 weren't compared. RPBE has no dispersion term, so can put a state that dispersion binds, as it does a large adsorbed molecule, far too high. The methods' agreement is therefore also counted without it. A value “on a cluster” is a hybrid's on the slab, corrected to the named method on a cluster that is cut from it, and so isn't independent of that hybrid's."], "members": [{"member": "0, (*Ge)₂(*GeH)GeF, bond to *Ge (a back bond)", "r²SCAN+rVV10": 0.29, "HSE06-D3(BJ)": 0.48, "rev-vdW-DF2": 0.38, "RPBE": 0.78, "ωB97M-V on a cluster": 0.38}, {"member": "0, (*Ge)₂(*GeH)GeF, bond to *GeH (a dimer bond)", "r²SCAN+rVV10": -0.3, "HSE06-D3(BJ)": -0.18, "rev-vdW-DF2": -0.19, "RPBE": 0.27, "ωB97M-V on a cluster": -0.3}, {"member": "1, (*Ge)₂GeF₂, bond to *Ge (a back bond)", "r²SCAN+rVV10": 0.19, "HSE06-D3(BJ)": 0.32, "rev-vdW-DF2": 0.29, "RPBE": 0.66, "ωB97M-V on a cluster": 0.2}, {"member": "2, (*Ge)GeF₃, bond to *Ge (a back bond)", "note": "Earlier steps left its group in a pit, and the value includes the relief of any strain there.", "r²SCAN+rVV10": 0.62, "HSE06-D3(BJ)": 0.65, "rev-vdW-DF2": 0.7, "RPBE": 0.12, "ωB97M-V on a cluster": 0.56}], "agreement": {"margin": 0.03, "all methods but RPBE and ωB97M-V on a cluster": {"on_each_member's_sign": {"agree": 4, "disagree": 0}, "on_each_pair's_order": {"agree": 6, "disagree": 0}}, "all methods": {"on_each_member's_sign": {"agree": 3, "disagree": 1}, "on_each_pair's_order": {"agree": 3, "disagree": 3}}, "HSE06-D3(BJ) against r²SCAN+rVV10": {"on_each_member's_sign": {"agree": 4, "disagree": 0}, "on_each_pair's_order": {"agree": 6, "disagree": 0}, "mean_difference": 0.118, "mean_absolute_difference_as_percent_of_the_mean_size": 33.6, "mean_absolute_difference_in_changes_between_members_as_percent_of_their_mean_size": 17.1}, "rev-vdW-DF2 against r²SCAN+rVV10": {"on_each_member's_sign": {"agree": 4, "disagree": 0}, "on_each_pair's_order": {"agree": 6, "disagree": 0}, "mean_difference": 0.095, "mean_absolute_difference_as_percent_of_the_mean_size": 27.1, "mean_absolute_difference_in_changes_between_members_as_percent_of_their_mean_size": 3.5}, "RPBE against r²SCAN+rVV10": {"on_each_member's_sign": {"agree": 3, "disagree": 1}, "on_each_pair's_order": {"agree": 3, "disagree": 3}, "mean_difference": 0.258, "mean_absolute_difference_as_percent_of_the_mean_size": 145.0, "mean_absolute_difference_in_changes_between_members_as_percent_of_their_mean_size": 112.9}, "ωB97M-V on a cluster against r²SCAN+rVV10": {"on_each_member's_sign": {"agree": 4, "disagree": 0}, "on_each_pair's_order": {"agree": 6, "disagree": 0}, "mean_difference": 0.01, "mean_absolute_difference_as_percent_of_the_mean_size": 11.4, "mean_absolute_difference_in_changes_between_members_as_percent_of_their_mean_size": 16.1}}}]}